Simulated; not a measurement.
{"formula": "Sr2CrRuO6", "space_group": "C2/m", "property": "magnetic ground state among collinear orders", "method": {"name": "r²SCAN+U (U = 1 eV on Cr)", "program": "dft", "known_error": "On oxides and halides with a U in our tests, it told rightly whether a magnet has a net moment or is an antiferromagnet in 158 of 184, missed measured ordered moments by 0.3 μB on average, and gave an order to 10 of 11 that really have none. Its competing phases and elements may have used any of our builds. Put on one zero, their energies agreed within 0.13 meV per atom in nine of ten, but about one magnetic run in fifty ended in another state."}, "notes": ["The moments are spins alone, and a site's is that within a sphere whose radius is about 0.4 of its atom's shortest bond. That holds only a third to three quarters of a 4d or 5d ion's spin.", "A label such as O1 counts that element's sites, in the structure's order."], "caution": "Some of these results are doubtful; see the notes after them.", "values": {"magnetic_order": "ferrimagnetic", "kind_of_order_is_decided_in_this_method": true, "net_moment_μB_per_formula_unit": 0.0, "site_moments_μB": {"Cr": 2.25, "Ru": -1.45, "O1": -0.11, "O2": -0.11}, "list_of_orders": [{"order": "the ground state's order (spins opposed in all of the Cr–Ru pairs at 3.89 Å and none of the Cr–Cr pairs at 5.50 Å)", "energy_meV_per_magnetic_atom": -267}, {"order": "spins opposed in 2/3 of the Cr–Ru pairs at 3.89 Å and 4/5 of the Cr–Cr pairs at 5.50 Å", "energy_meV_per_magnetic_atom": -207}, {"order": "spins opposed in 2/3 of the Cr–Ru pairs at 3.89 Å and 3/5 of the Cr–Cr pairs at 5.50 Å", "energy_meV_per_magnetic_atom": -204}, {"order": "parallel spins", "energy_meV_per_magnetic_atom": 0}]}, "structure": {"cell": {"a": 9.524, "b": 5.493, "c": 5.522, "beta": 125.43}, "sites": [["Sr", "4i", 0.2501, 0, 0.7492], ["Cr", "2a", 0, 0, 0], ["Ru", "2d", 0, 0.5, 0.5], ["O", "4i", 0.2508, 0, 0.2141], ["O", "8j", 0.0189, 0.2507, 0.2698]], "relaxed_in": "r²SCAN+U (U = 1 eV on Cr)", "starting_structure": "a calculated one from the Alexandria database"}, "ground_state": {"method": "r²SCAN+U", "program": "dft", "energy_above_hull_meV_per_atom": 0}, "notes_on_the_results": {"notes": ["By their coarse meshes of k-points, the list's energies can be several meV off.", "The crystal's relaxation began in space group P2_1/c with 20 atoms in the primitive cell, and ended within 0.03 Å of the higher symmetry of space group C2/m.", "Spins are opposed in all of the Cr–Ru pairs at 3.89 Å and in none of the Cr–Cr pairs at 5.50 Å. The pairs that O bridges at over 140° are Cr–O–Ru at 3.89 Å (168 to 171°), all opposed.", "This is the lowest state found from 27 collinear starts. The list's distances and energies, per Cr or Ru atom, are from rougher runs with fewer k-points, on one structure close to the final one. With the two compared states relaxed and with the full k-points, this state lies 232 meV per Cr or Ru atom below parallel spins. The list leaves out further states, from −118 up. In the list, the state at 0 is a metal.", "The crystal has moments on Ru, which has no U, and in our tests on such compounds the gap in r²SCAN+U was typically a third of HSE06's.", "The ground state leaves out spin–orbit coupling, which is strong on Ru, and can change or remove the moments, and with them the order and any gap."]}}